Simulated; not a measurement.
{"formula": "CaZr2IrO8", "space_group": "Cmmm", "property": "orbital make-up of the electronic states", "method": {"name": "r²SCAN, with Löwdin's projections of the states", "program": "our DFT code", "known_error": "In our tests on 61 crystals, our DFT code and VASP agreed within 0.05 eV on a centre and 1 point on a share nine times in ten, but another choice of orbitals often changes a share by 10 to 60% of itself, and typically moves a centre by 0.1 eV, or by 0.3 for an early metal's d and 0.7 for a metal's p."}, "notes": ["Our DFT code projects the states on free atoms' orbitals, made orthogonal by Löwdin's method, and our own script averages over energy, so counts and shares are approximate.", "A shell's centre is the mean energy of the middle 80% of its filled states, over all its element's atoms, and its marks are the means around their 10% and 90% points. Its count includes its share of the bonds, so a formally empty shell has one too.", "What a shell has below the lowest energy that is counted, as in the 2s bands of N, O and F, is left out, so its count can be short.", "Energies are from the valence-band top, and states are counted down to −12 eV. A shell may have gaps between its marks, so its centre is a mean and needn't be a level. Weight in a distant band can pull a mark far out, and the centre too.", "The shares of the highest filled and the lowest empty state are means over any states that are degenerate with them. Those within 0.3 eV can differ, since a flatter band nearby can outweigh that state.", "The rest of the states lies in shells that aren't named, such as most elements' outer s, or in no orbital, as between the atoms. Most metals' empty p shells aren't projected on, so their neighbours' counts and shares take in part of that weight.", "The empty d shell of Ca is projected on for the shares, and not for the counts.", "The d shell of Ca is wide enough to take in part of the neighbours' states, so its weight in the filled states can be too high.", "These states are calculated without spin–orbit coupling, which would split Ir 5d.", "The remaining notes are on the crystal's structure and ground state.", "The magnetic orders were compared without spin–orbit coupling, which is strong on Ir, and can change which is lowest.", "r²SCAN can choose the wrong magnetic order, or give one to a crystal that really has none."], "caution": "The crystal's structure or ground state is in some doubt; see the notes after the results.", "values": {"filled_shells": {"Zr 4d": {"electrons_per_atom": 1.7, "centre_eV": -3.55, "lower_mark_eV": -6.0, "upper_mark_eV": -1.8}, "Ir 5d": {"electrons_per_atom": 6.0, "centre_eV": -5.01, "lower_mark_eV": -6.8, "upper_mark_eV": -0.5}, "O 2p": {"electrons_per_atom": 4.9, "centre_eV": -2.86, "lower_mark_eV": -5.8, "upper_mark_eV": -1.1}}, "shares_within_0.3_eV_of_the_valence_band_top_percent": {"O 2p": 64, "Ir 5d": 31, "Zr 4d": 3, "Ca 3d": 1, "the rest": 2}, "shares_within_0.3_eV_of_the_conduction_band_bottom_percent": {"Ir 5d": 48, "O 2p": 43, "Zr 4d": 5, "Ca 3d": 1, "the rest": 3}, "shares_of_the_highest_filled_state_percent": {"O 2p": 67, "Ir 5d": 30, "Zr 4d": 1, "the rest": 1}, "shares_of_the_lowest_empty_state_percent": {"Ir 5d": 48, "O 2p": 39, "Zr 4d": 11, "the rest": 2}}, "structure": {"cell": {"a": 6.794, "b": 6.878, "c": 6.548}, "sites": [["Ca", "2a", 0, 0, 0], ["Zr", "4l", 0, 0.5, 0.2457], ["Ir", "2d", 0, 0, 0.5], ["O", "4i", 0, 0.3191, 0], ["O", "4j", 0, 0.2862, 0.5], ["O", "8o", 0.1967, 0, 0.2919]], "relaxed_in": "r²SCAN", "starting_structure": "a calculated one from the Alexandria database"}, "ground_state": {"method": "r²SCAN", "program": "our DFT code", "energy_above_hull_meV_per_atom": 94, "magnetic_order": "antiferromagnetic"}, "notes_on_the_results": {"notes": ["The remaining notes are on the crystal's structure and ground state.", "Without a U, the gap in r²SCAN of a compound with moments on an open d shell can be several times too narrow."]}, "run_times": {"this_property": ["Our DFT code, r²SCAN single point with density of states, 2 runs (24 atoms, 5×5×5 k-mesh, 9×9×9 k-mesh for the density of states, spin-polarised): 38 to 40 s each on 16 vCPUs (AMD EPYC).", "Of these, the runs added for the analysis of the shells (methods run: r²SCAN) used 11 vCPU-minutes.", "Of these, the runs added for the analysis of the band edges (methods run: r²SCAN) used 10 vCPU-minutes.", "A calculation may also rest on runs that weren't added for it."]}}